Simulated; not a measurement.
{"formula": "Pd2Au2Zn5", "space_group": "P-1", "property": "electric field gradients and quadrupole couplings", "method": {"name": "r²SCAN", "program": "our DFT code", "known_error": "These runs use's own PAW data, which differ from the ground state's."}, "notes": ["The gradients are for atoms at rest. Vzz is the tensor's principal value of largest size. A coupling is the size of eQVzz/h, for the isotope's tabulated quadrupole moment Q (Stone, IAEA, INDC(NDS)-0833, 2021). A site's number counts its element's sites in the structure's order.", "Spin–orbit coupling is left out, which can move the gradients at and beside Au. In our tests it moved some heavy elements' by next to nothing, and Bi's in Bi₂Se₃ by over half."], "caution": "Some of these results are doubtful; see the notes after them.", "structure": {"cell": {"a": 4.734, "b": 4.849, "c": 6.202, "alpha": 83.56, "beta": 73.96, "gamma": 78.75}, "sites": [["Pd", "2i", 0.164, 0.1864, 0.5739], ["Au", "2i", 0.2271, 0.4141, 0.1214], ["Zn", "1a", 0, 0, 0], ["Zn", "2i", 0.3178, 0.6542, 0.6601], ["Zn", "2i", 0.4094, 0.8715, 0.2306]], "relaxed_in": "r²SCAN", "starting_structure": "a calculated one from the Alexandria database"}, "values": {"sites": {"Pd": {"Vzz_1e21_V_per_m2": -1.36, "asymmetry": 0.99, "isotope": "105Pd", "quadrupole_coupling_size_MHz": 21.7, "highest_NQR_line_MHz": 5.74}, "Au": {"Vzz_1e21_V_per_m2": -6.43, "asymmetry": 0.42, "Vzz_axis": "towards a neighbouring Zn", "isotope": "197Au", "quadrupole_coupling_size_MHz": 85.1, "highest_NQR_line_MHz": 43.8}, "Zn1": {"Vzz_1e21_V_per_m2": 5.92, "asymmetry": 0.6, "isotope": "67Zn", "quadrupole_coupling_size_MHz": 17.5, "highest_NQR_line_MHz": 4.93}, "Zn2": {"Vzz_1e21_V_per_m2": 3.63, "asymmetry": 0.82, "isotope": "67Zn", "quadrupole_coupling_size_MHz": 10.7, "highest_NQR_line_MHz": 2.92}, "Zn3": {"Vzz_1e21_V_per_m2": 3.12, "asymmetry": 0.1, "isotope": "67Zn", "quadrupole_coupling_size_MHz": 9.21, "highest_NQR_line_MHz": 2.76}}}, "ground_state": {"method": "r²SCAN", "program": "our DFT code", "energy_above_hull_meV_per_atom": 42, "magnetic_order": "none"}, "notes_on_the_results": {"notes": ["By Löwdin's projections in our DFT code, Au's d orbitals hold 9.77 electrons, and dxy + dx²−y² − (dxz + dyz)/2 − dz² is +0.01, with z along the axis of Vzz. These counts move charge from anions to cations, so they compare only between sites with like neighbours, and to about 0.03 electron. A positive imbalance makes Vzz more positive, but uneven p orbitals, which aren't counted, often outweigh it.", "The gradient at Pd is what is left of large parts that cancel. In our repeats of gradients over 0.3 × 10²¹ V/m² that passed our other checks, our DFT code's and VASP's sizes differed by over a quarter at 3 of 36 sites of Pd.", "The gradient at Au is less sure than the known error says. Those of linear gold(I) were 11 to 38% too small, and those of square-planar gold(III) up to 1.9 mm/s off, most of all where the measured one is near zero.", "At Pd, Zn1, Zn2 and Zn3, a coarser mesh of k-points may change the gradient by up to a quarter, or by 0.04 × 10²¹ V/m² where it is small.", "Where the asymmetry is near 1, Vzz's sign and axis say little."]}, "run_times": {"this_property": ["Our DFT code, r²SCAN single point with electric field gradients (9 atoms, 3,230 k-points): 97 s on 16 vCPUs (Intel Xeon).", "Our DFT code, r²SCAN single point with electric field gradients on a coarser k-mesh as a check (9 atoms, 1,540 k-points): 62 s on 16 vCPUs (Intel Xeon).", "Our DFT code, r²SCAN single point (9 atoms, 720 k-points): 31 s on 16 vCPUs (AMD EPYC).", "Together these used 51 vCPU-minutes."]}}